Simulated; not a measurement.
{"title": "Later ligand exchange, on amorphous SiO₂ with 4.1 OH per nm²: first Si(NCO)₄ binds at O–H and loses NCO as HNCO; and in this step the grafted group loses NCO as HNCO to another O–H", "sort": "later ligand exchange", "process": "Steps of this sort occur in a precursor's half-cycle of atomic layer deposition. These molecules and this surface are one of many combinations that were calculated for comparison, and need not be a working process.", "equation": "O–H* + O–Si(NCO)₃* → (O)₂Si(NCO)₂* + HNCO", "notation": "A star marks what is bound to the surface. The atoms before a grafted atom count the surface's hydrogens that its ligands have taken, and it may be bonded to more. NCO is isocyanato.", "surface": "amorphous SiO₂ with 4.1 OH per nm², carrying the product of O–H* + Si(NCO)₄ → O–Si(NCO)₃* + HNCO. Its Si atom is bonded to one O of the face's own", "molecules": ["Si(NCO)₄, tetrakis(isocyanato)silane", "HNCO, isocyanic acid"], "series": [{"series": "on amorphous SiO₂ with 4.1 OH per nm²: first SiL₄ binds at O–H and loses L as HL; and in this step the grafted group loses L as HL to another O–H", "what_changes": "the ligand L", "here": "NCO"}, {"series": "on amorphous SiO₂ with 4.1 OH per nm²: Si(NCO)₄ loses one NCO after another, the first as it arrives from the gas", "what_changes": "the number of ligands already lost", "here": 1}], "method": {"slab": "The slab was cut from a glass that the learned potential PET-MAD-S 1.6 quenched from the melt, and that r²SCAN+rVV10 relaxed to zero stress. Its lower part is held, and the cut bonds there are capped with H or OH. That potential chose which silanols to condense, and annealed the top, and r²SCAN+rVV10 then chose among several forms. This is one patch of 1.5 nm² of one glass, whose sites differ from each other and from other patches'. It has strained small rings, and hollows about 5 Å deep. The first exchange was kept to silanols with another Si's within 3.2 Å, so that a second is in reach. For this record DFT relaxed all but the 34 held atoms of the slab's 110 (Si₃₀C₃H₁₁N₃O₆₃), in a periodic cell of 12.05 by 12.04 Å at 91° (1.45 nm²) that is 27.5 Å high. Any DFT that went into making the slab beforehand, as for its lattice constants, was done in our DFT code, another plane-wave PAW code.", "dft": "Plane-wave PAW DFT in VASP 6.6.1, with a cutoff of 500 eV, the Γ point alone, Gaussian smearing of 0.01 eV and a dipole correction. Each gas is one molecule in a box, at the same cutoff. The PAW datasets are VASP's C_GW_new, H_GW, N_GW_new, O_GW_new and Si, whose projectors are applied in real space on slabs. Structures were converged on r²SCAN+rVV10's own forces, to 0.03 eV/Å unless a doubt says otherwise, by our optimiser, in which a learned potential only chooses the next point. Each energy is then a single point from a fresh start, with its total moment held at a whole number. Where a closed shell on a slab had orbitals that polarise easily, or a narrow gap, a start with opposed moments was tried too, and a triplet if that won, if the gap was narrow or, in r²SCAN+rVV10, if one atom had filled and empty levels close together. A molecule with a small gap was tried at other total moments. Other methods began from r²SCAN+rVV10's moments, and on a slab kept an open shell's total. The lowest state is given, and that search can miss a lower one. The values in HSE06-D3(BJ), rev-vdW-DF2 and RPBE are such single points on r²SCAN+rVV10's structures, and not those methods' own minima or saddles. RPBE has no dispersion term, so can put a state that dispersion binds, as it does a large adsorbed molecule, far too high. Short launches in RPBE start each run, seed its spins, and print the charges of r²SCAN+rVV10's orbitals, which they then hold still. Their energies and forces, of which VASP can warn, aren't used.", "search": "Paths were searched with the potential PET-MAD (PET-MAD-S 1.6, learned from r²SCAN without spin), with D3(BJ) added. From 6 choices of reacting atoms it relaxed 224 poses with the bonds half made, tried to climb from 32 of them to saddles, and drove the bonds from 20 other starts, and found 51 paths, repeats included. A second learned potential made 179 further searches for saddles. 8 of the lowest paths were then tried in DFT. The record gives one that runs downhill from the gas if there is one, and otherwise the lowest, preferring those without side reactions. Each saddle has a negative curvature in DFT, and was followed down on both sides. A lower path, or another reaction altogether, may exist.", "zero_point_terms": "They are harmonic, from the vibrations of 10 atoms at and around the reacting bonds, with all the others held. Each is for r²SCAN+rVV10's own states, and needn't suit a method whose value is between others. DFT's are from central differences of 0.03 Å, which soften the turning of an X–H, so that a free H₂'s or HF's reads up to about 200i cm⁻¹. "}, "known_errors": ["This sort of step missed our check against measurements. Against 4 measured apparent activation energies, of silanes with silica's OH and of water with Al–CH₃, with zero-point terms added, r²SCAN+rVV10 was off by 0.27 eV on average (31% of their mean size), and too low in 2. On the same structures the error was 0.26 eV (30%) in HSE06-D3(BJ), 0.28 eV (33%) in rev-vdW-DF2, 0.48 eV (56%) in RPBE. Of 5 differences over 0.3 eV between those cases, r²SCAN+rVV10 had the right sign in 3, and was off by 0.45 eV (55%) on average. One reference was measured in supercritical CO₂, and one is our slope through two measured rates. No barrier of a metal precursor, or on a nitride, was checked. As a rough test of energies, one molecule's ligand exchanges in r²SCAN+rVV10 released this share of a whole cycle's measured heat, which includes the film's condensation: 72% for Al₂O₃. These checks, and any counts of repeated searches, are from calculations in our DFT code, another code. On our DFT code's structures for 81 cases, VASP's barriers and energies differed from that code's by a mean 0.016 eV in r²SCAN+rVV10 (1.4% of their mean size), by 0.009 eV or less in HSE06-D3(BJ) and RPBE (under 1%), and by 0.031 eV in rev-vdW-DF2 (3%). In the 38 quickest of 64 cases that were repeated whole, r²SCAN+rVV10's values differed by a median 0.013 eV (1%). But three of those searches ended with another path or site, and had values up to fourfold, or 1.5 eV, apart.", "In 97 random steps of this kind, searched with one potential, a second search with twice the tries found a path more than 0.1 eV lower, or one with no barrier, in 16, where barriers averaged 0.9 eV. Three slower ones hadn't ended, and neither search can find a mechanism that wasn't among its routes.", "In our DFT code, a finer k-mesh moved barriers and reaction energies by under 0.01 eV on average (under 1%), and by 0.17 eV at most.", "Energies are electronic ones, extrapolated to no smearing, with no zero-point, thermal or entropy terms and no spin–orbit coupling. They hold for this slab and coverage, and the slab's size wasn't varied for this case."], "reacting_bonds": {"site_and_mechanism": "at an OH bonded to one Si, with that group's own hydrogen", "bonds_to_form": ["H97–N104", "Si101–O96"], "bonds_to_break": ["O96–H97", "Si101–N104"]}, "outcome": "One saddle was found on the path.", "values": [{"quantity": "barrier", "definition": "The energy of the saddle less that of the surface before the step. The path itself starts 0.12 eV above the latter, and no barrier between those two was calculated.", "eV": {"r²SCAN+rVV10": 1.73, "HSE06-D3(BJ)": 1.88, "rev-vdW-DF2": 1.67, "RPBE": 1.73}, "agreement": "The slab's 3 methods with dispersion span 0.21 eV, or 12% of r²SCAN+rVV10's value.", "zero_point_term_to_add_eV": {"r²SCAN+rVV10": -0.11}}, {"quantity": "reverse barrier", "definition": "The energy of the saddle less that of the path's end.", "eV": {"r²SCAN+rVV10": 1.47, "HSE06-D3(BJ)": 1.51, "rev-vdW-DF2": 1.39, "RPBE": 1.59}, "agreement": "The slab's 3 methods with dispersion span 0.12 eV, or 8% of r²SCAN+rVV10's value.", "zero_point_term_to_add_eV": {"r²SCAN+rVV10": -0.08}}, {"quantity": "reaction energy", "definition": "The energy of the products apart less that of the surface before the step. It's negative where the step releases energy. The surface after was relaxed from this path's end, and may not be in its lowest form.", "eV": {"r²SCAN+rVV10": 0.62, "HSE06-D3(BJ)": 0.7, "rev-vdW-DF2": 0.58, "RPBE": 0.11}, "agreement": "The slab's 3 methods with dispersion agree on the sign, and span 0.12 eV, or 19% of r²SCAN+rVV10's value. RPBE, without dispersion, has the same sign as r²SCAN+rVV10.", "zero_point_term_to_add_eV": {"r²SCAN+rVV10": -0.07}}, {"quantity": "reaction energy to the lowest product found", "definition": "The same equation's energy, to the lowest product of a separate search over sites and conformers, which a learned potential proposed and DFT relaxed. No path to that product was calculated. This case's series take this value. Its route or site, before it relaxed: at an OH bonded to one Si, with that group's own hydrogen. In it O96 is bonded to Si72 and Si101; Si101 is bonded to O100, O96, N107 and N104.", "eV": {"r²SCAN+rVV10": 0.49, "HSE06-D3(BJ)": 0.57, "rev-vdW-DF2": 0.45, "RPBE": 0.03}, "agreement": "The slab's 3 methods with dispersion agree on the sign, and span 0.12 eV, or 24% of r²SCAN+rVV10's value."}, {"quantity": "reaction energy before anything leaves", "definition": "The energy of the path's end less that of the surface before the step.", "eV": {"r²SCAN+rVV10": 0.26, "HSE06-D3(BJ)": 0.37, "rev-vdW-DF2": 0.29, "RPBE": 0.14}, "agreement": "The slab's 3 methods with dispersion agree on the sign, and span 0.11 eV, or 42% of r²SCAN+rVV10's value. RPBE, without dispersion, has the same sign as r²SCAN+rVV10.", "zero_point_term_to_add_eV": {"r²SCAN+rVV10": -0.03}}, {"quantity": "desorption energy of what leaves", "definition": "The energy of the products apart less that of the path's end. It includes the surface's relaxation afterwards, and no barrier to it was searched for.", "eV": {"r²SCAN+rVV10": 0.36, "HSE06-D3(BJ)": 0.33, "rev-vdW-DF2": 0.29, "RPBE": -0.03}, "agreement": "The slab's 3 methods with dispersion agree on the sign, and span 0.07 eV, or 19% of r²SCAN+rVV10's value.", "zero_point_term_to_add_eV": {"r²SCAN+rVV10": -0.04}}], "rate_constants": {"about": "log₁₀ of rates in s⁻¹ over one saddle at one site, by harmonic transition-state theory. Each takes its method's energies, and r²SCAN+rVV10's quantum vibrations of the atoms that the zero-point terms cover, with those under 50 cm⁻¹ raised to that. The spread is that of the methods with dispersion. It isn't the whole error, since tunnelling, other paths, anharmonic motion and the other atoms' entropy are left out. None is given where a barrier is too low for the theory, or from a molecule that the method binds by under 3kT. They haven't been checked against measurements, and aren't rates of growth or etching.", "tables": [{"of": "From the surface before the step over the saddle.", "rates": [{"celsius": 100, "log10_per_second": {"r²SCAN+rVV10": -9.5, "HSE06-D3(BJ)": -11.5, "rev-vdW-DF2": -8.7, "RPBE": -9.4}, "spread_in_decades": 2.8}, {"celsius": 200, "log10_per_second": {"r²SCAN+rVV10": -4.9, "HSE06-D3(BJ)": -6.4, "rev-vdW-DF2": -4.2, "RPBE": -4.8}, "spread_in_decades": 2.2}, {"celsius": 300, "log10_per_second": {"r²SCAN+rVV10": -1.9, "HSE06-D3(BJ)": -3.1, "rev-vdW-DF2": -1.3, "RPBE": -1.8}, "spread_in_decades": 1.8}, {"celsius": 400, "log10_per_second": {"r²SCAN+rVV10": 0.3, "HSE06-D3(BJ)": -0.8, "rev-vdW-DF2": 0.7, "RPBE": 0.3}, "spread_in_decades": 1.5}]}, {"of": "Backwards from the path's end over the saddle. The molecule can desorb instead, so this doesn't rank gases by how readily they react.", "rates": [{"celsius": 100, "log10_per_second": {"r²SCAN+rVV10": -6.8, "HSE06-D3(BJ)": -7.4, "rev-vdW-DF2": -5.7, "RPBE": null}, "spread_in_decades": 1.7}, {"celsius": 200, "log10_per_second": {"r²SCAN+rVV10": -2.9, "HSE06-D3(BJ)": -3.4, "rev-vdW-DF2": -2.0, "RPBE": null}, "spread_in_decades": 1.4}, {"celsius": 300, "log10_per_second": {"r²SCAN+rVV10": -0.4, "HSE06-D3(BJ)": -0.7, "rev-vdW-DF2": 0.4, "RPBE": null}, "spread_in_decades": 1.1}, {"celsius": 400, "log10_per_second": {"r²SCAN+rVV10": 1.4, "HSE06-D3(BJ)": 1.1, "rev-vdW-DF2": 2.1, "RPBE": null}, "spread_in_decades": 1.0}]}]}, "notes": ["HSE06-D3(BJ)'s exact exchange is on VASP's coarser grid (PRECFOCK = Fast). "], "states": {"about": "All of these are r²SCAN+rVV10's, unless a key names another method. An atom's number is its place in the cell, and a bonded neighbour is any atom within about 1.3 times the sum of the covalent radii, which at a saddle can be a mere contact. Energies count from the surface before the step, with any arriving gas far away. An imaginary wavenumber is from DFT's curvature along a direction that the optimiser's model gave, so its size is roughly a lower limit. Stiff vibrations are the harmonic ones above 1300 cm⁻¹, of the atoms around the reacting bonds alone. A slab's gap and edges are those of the whole thin slab at its k-points, surface states and underside included, so they aren't the material's own. Where a molecule has no bound empty level, its LUMO is a state of its box. The dipole is the whole cell's, and is positive where its positive end is on top. Bader's charges are from VASP's smooth valence density, in basins that critic2 found, and in tests lay up to 0.23 e from those of our DFT code (about 6% of Si's, and 10% of H's). ", "in_order": [{"state": "the surface before the step", "is": "a minimum", "energy_eV": 0.0, "lengths_Å": {"H97–N104": 6.02, "Si101–O96": 4.09, "O96–H97": 0.97, "Si101–N104": 1.69}, "stiff_vibrations_per_cm": [1429, 1480, 1517, 2373, 3503], "bonded_neighbours_Å": {"O96": "H97 0.97, Si72 1.60", "H97": "O96 0.97", "Si101": "O100 1.60, N104 1.69, N107 1.69, N110 1.71", "N104": "C103 1.21, Si101 1.69"}, "bader_charges_e": {"O96": -1.51, "H97": 0.7, "Si101": 3.2, "N104": -1.76}, "gap_eV": {"r²SCAN+rVV10": 6.04, "HSE06-D3(BJ)": 7.22}, "band_edges_from_the_vacuum_eV": {"r²SCAN+rVV10": {"highest_filled": -7.99, "lowest_empty": -1.95}, "HSE06-D3(BJ)": {"highest_filled": -8.95, "lowest_empty": -1.73}}, "dipole_e_Å": -0.51}, {"state": "the path's start", "is": "a minimum", "energy_eV": 0.12, "lengths_Å": {"H97–N104": 3.83, "Si101–O96": 3.33, "O96–H97": 0.97, "Si101–N104": 1.69}}, {"state": "the saddle", "is": "a saddle", "energy_eV": 1.73, "lengths_Å": {"H97–N104": 1.36, "Si101–O96": 1.79, "O96–H97": 1.15, "Si101–N104": 2.02}, "angles_deg": {"O96–H97–N104": 130, "Si101–N104–H97": 72, "H97–O96–Si101": 86, "N104–Si101–O96": 73}, "imaginary_wavenumber_per_cm": 847, "stiff_vibrations_per_cm": [1378, 1391, 1478, 1866, 2328], "bonded_neighbours_Å": {"O96": "H97 1.15, Si72 1.67, Si101 1.79", "H97": "O96 1.15", "Si101": "O100 1.68, O96 1.79, N110 1.71, N107 1.73, N104 2.02", "N104": "C103 1.22, Si101 2.02"}, "bader_charges_e": {"O96": -1.54, "H97": 0.64, "Si101": 3.19, "N104": -1.62}, "gap_eV": {"r²SCAN+rVV10": 5.61, "HSE06-D3(BJ)": 6.53}, "dipole_e_Å": -0.9}, {"state": "the path's end", "is": "a minimum", "energy_eV": 0.26, "lengths_Å": {"H97–N104": 1.01, "Si101–O96": 1.63, "O96–H97": 2.55, "Si101–N104": 3.89}, "stiff_vibrations_per_cm": [1331, 1427, 1531, 2334, 3529], "bonded_neighbours_Å": {"O96": "Si101 1.63, Si72 1.63", "H97": "N104 1.01", "Si101": "O100 1.63, O96 1.63, N110 1.68, N107 1.70", "N104": "H97 1.01, C103 1.21"}, "bader_charges_e": {"O96": -1.62, "H97": 0.57, "Si101": 3.21, "N104": -1.48}, "gap_eV": {"r²SCAN+rVV10": 5.21, "HSE06-D3(BJ)": 6.16}, "dipole_e_Å": -0.94}, {"state": "the surface after the step", "is": "a minimum", "lengths_Å": {"Si101–O96": 1.62}, "stiff_vibrations_per_cm": [1422, 1546], "bonded_neighbours_Å": {"O96": "Si101 1.62, Si72 1.63", "Si101": "O96 1.62, O100 1.63, N110 1.68, N107 1.70"}, "bader_charges_e": {"O96": -1.61, "Si101": 3.21}, "gap_eV": {"r²SCAN+rVV10": 6.14, "HSE06-D3(BJ)": 7.06}, "band_edges_from_the_vacuum_eV": {"r²SCAN+rVV10": {"highest_filled": -8.22, "lowest_empty": -2.08}, "HSE06-D3(BJ)": {"highest_filled": -8.95, "lowest_empty": -1.89}}, "dipole_e_Å": -0.64}, {"state": "the leaving gas", "is": "a molecule of CHNO", "lengths_Å": {"H97–N104": 1.01}, "stiff_vibrations_per_cm": [1330, 2336, 3654], "bonded_neighbours_Å": {"H97": "N104 1.01", "N104": "H97 1.01, C103 1.21"}, "bader_charges_e": {"H97": 0.54, "N104": -1.46}, "homo_lumo_gap_eV": {"r²SCAN+rVV10": 6.99, "HSE06-D3(BJ)": 7.82}}]}, "structures": {"about": "Positions in Å of the reacting groups and the atoms that hold them, with the vacuum along +z. The slab is periodic in its plane, so two bonded atoms may be printed a cell apart. The minima and saddles are r²SCAN+rVV10's.", "the path's start": "Si72 8.23 6.38 14.74; O96 8.43 5.06 15.62; H97 7.76 4.37 15.78; O100 11.41 5.28 15.75; Si101 11.30 4.92 17.31; O102 8.82 7.83 18.18; C103 9.54 6.91 18.14; N104 10.29 5.97 18.17; N107 10.70 3.31 17.45; N110 12.83 4.91 18.02", "the saddle": "Si72 8.28 6.64 14.70; O96 8.48 5.37 15.77; H97 7.78 5.16 16.66; O100 10.97 5.33 15.72; Si101 9.82 5.06 16.91; O102 7.34 5.88 19.96; C103 7.72 5.40 18.97; N104 8.10 4.86 17.95; N107 10.23 3.41 17.21; N110 10.30 6.28 18.01", "the path's end": "Si72 8.29 6.42 14.69; O96 8.56 5.07 15.55; H97 6.42 4.62 16.84; O100 11.13 5.40 15.86; Si101 9.79 4.88 16.61; O102 6.51 7.15 18.62; C103 6.33 6.12 18.10; N104 6.05 5.01 17.70; N107 10.03 3.25 17.03; N110 9.46 5.77 18.00"}, "run_times": ["search for the lowest product with the learned potential PET-MAD and D3(BJ), 2 runs (110 to 114 atoms): 605 to 692 s each on 16 vCPUs (AMD EPYC).", "first guesses at the step's saddles with the learned potential PET-MAD and D3(BJ), 2 runs (110 to 114 atoms): 492 to 560 s each on 16 vCPUs (AMD EPYC).", "relaxations with a learned potential, and not DFT, 2 runs (106 to 110 atoms): 22 to 82 s each on one shared H100.", "checks of the proposed structures with the learned potential PET-MAD and D3(BJ), 3 runs (110 to 114 atoms): 68 to 191 s each on 8 vCPUs (AMD EPYC, Intel Xeon).", "r²SCAN+rVV10 relaxation in VASP, with the learned potential PET-MAD choosing the steps, 12 runs (101 to 110 atoms): 274 to 621 s each on 32 vCPUs (AMD EPYC, Intel Xeon).", "r²SCAN+rVV10 single point in VASP, after a rough start in RPBE, 15 runs (101 to 110 atoms): 325 to 781 s each on 32 vCPUs (AMD EPYC, Intel Xeon).", "r²SCAN+rVV10 relaxation of a molecule in VASP, with the learned potential PET-MAD choosing the steps, 3 runs (4 to 13 atoms): 151 to 3,559 s each on 8 vCPUs (AMD EPYC, Intel Xeon).", "r²SCAN+rVV10 single point of a molecule in VASP, after a rough start in RPBE, 2 runs (4 to 13 atoms): 128 to 254 s each on 8 vCPUs (AMD EPYC, Intel Xeon).", "search for the step's paths with the learned potential PET-MAD and D3(BJ) (110 atoms): 2,857 s on 16 vCPUs (Intel Xeon).", "searches for saddles and their ends with a learned potential, and not DFT, 3 runs (110 atoms): 44 to 230 s each on one shared H100.", "turning groups about their bonds, with no energies: 3 s on 4 vCPUs (AMD EPYC).", "r²SCAN+rVV10 search for saddles and their ends in VASP, with the learned potential PET-MAD choosing the steps (110 atoms): 9,896 s on 32 vCPUs (AMD EPYC).", "rev-vdW-DF2 single point in VASP, after a rough start in RPBE, 5 runs (106 to 110 atoms): 409 to 718 s each on 16 vCPUs (AMD EPYC).", "RPBE single point in VASP, after a rough start in RPBE, 5 runs (106 to 110 atoms): 286 to 574 s each on 16 vCPUs (AMD EPYC, Intel Xeon).", "HSE06-D3(BJ) single point in VASP, after a rough start in RPBE, 5 runs (106 to 110 atoms): 425 to 1,683 s each on 32 vCPUs (AMD EPYC, Intel Xeon).", "rev-vdW-DF2 single point of a molecule in VASP, after a rough start in RPBE (4 atoms): 48 s on 8 vCPUs (AMD EPYC).", "RPBE single point of a molecule in VASP, after a rough start in RPBE (4 atoms): 23 s on 8 vCPUs (AMD EPYC).", "HSE06-D3(BJ) single point of a molecule in VASP, after a rough start in RPBE (4 atoms): 38 s on 8 vCPUs (AMD EPYC).", "r²SCAN+rVV10 force constants by finite differences in VASP, 4 runs (106 to 110 atoms): 2,796 to 7,944 s each on 32 vCPUs (AMD EPYC, Intel Xeon).", "r²SCAN+rVV10 force constants by finite differences in VASP (4 atoms): 898 s on 8 vCPUs (AMD EPYC)."]}